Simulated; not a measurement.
{"formula": "Y6PuO12", "space_group": "R-3", "property": "magnetic ground state among collinear orders", "method": {"name": "r²SCAN", "program": "dft", "known_error": "On compounds of Ce, Yb and the actinides in our tests, it told rightly whether a magnet has a net moment or is an antiferromagnet in 29 of 41, and gave moments to 30 of 43 that have no magnetic order."}, "notes": ["The moments are spins alone, and a site's is that within a sphere whose radius is about 0.4 of its atom's shortest bond.", "A label such as O2 counts that element's sites, in the structure's order.", "The values with spin–orbit coupling rest on a further run, with no atom moved and the spins started along c. All the others leave it out. A small change in an actinide's spin doesn't show that the coupling matters little.", "A partly filled 5f shell has several states in r²SCAN, and a calculation can end in one that is up to 0.1 eV per atom above the lowest, with another gap and another ranking of the magnetic orders.", "The moments on plutonium are the spins alone, without the orbital moment, which opposes the spin and is usually as large or larger. The real moments on plutonium, and their order, may be quite different, or they may vanish.", "r²SCAN puts the filled 5f levels of plutonium too high and the empty ones too low, so the real gap may be much wider than r²SCAN's, as it was by 1.5 to 2 eV in our tests of three dioxides."], "caution": "Some of these results are doubtful; see the notes after them.", "values": {"magnetic_order": "ferromagnetic", "kind_of_order_is_decided_in_this_method": false, "net_moment_μB_per_formula_unit": 2.0, "magnetisation_T": 0.088, "site_moments_μB": {"Pu": 2.05, "O2": -0.07}, "with_spin_orbit": {"sizes_of_spin_moments_μB": {"Pu": 1.87}, "net_spin_moment_μB_per_formula_unit": 1.87}, "without_it_on_the_same_k_points": {"sizes_of_spin_moments_μB": {"Pu": 2.05}, "net_spin_moment_μB_per_formula_unit": 2.0}, "list_of_orders_from_another_structure_or_filling": [{"order": "spins opposed in none of the Pu–Pu pairs at 6.49 Å, all at 6.52 Å and none at 6.54 Å", "energy_meV_per_magnetic_atom": -0.3}, {"order": "spins opposed in all of the Pu–Pu pairs at 6.49 Å, all at 6.52 Å and all at 6.54 Å", "energy_meV_per_magnetic_atom": -0.2}, {"order": "spins opposed in none of the Pu–Pu pairs at 6.49 Å, none at 6.52 Å and all at 6.54 Å", "energy_meV_per_magnetic_atom": -0.1}, {"order": "parallel spins", "energy_meV_per_magnetic_atom": 0}]}, "structure": {"cell": {"a": 9.903, "c": 9.386}, "sites": [["Y", "18f", 0.0389, 0.252, 0.6419], ["Pu", "3a", 0, 0, 0], ["O", "18f", 0.0308, 0.2216, 0.3988], ["O", "18f", 0.0385, 0.1957, 0.8875]], "relaxed_in": "r²SCAN", "starting_structure": "a calculated one from the Alexandria database"}, "ground_state": {"method": "r²SCAN", "program": "dft", "energy_above_hull_meV_per_atom": 0}, "notes_on_the_results": {"notes": ["By their coarse meshes of k-points, the list's energies can be several meV off.", "The runs in the list of orders had another structure, spin state or filling of the orbitals than the ground state, so their energies don't measure the coupling of its spins.", "The lowest orders that were compared lie within 1 meV per magnetic atom of each other, so in this method the crystal would order only below about 10 K, if at all, unless other pairs of spins couple more strongly.", "The magnetic order is undecided, since the lowest states are too close to rank with confidence. One of them has opposed spins and no net moment, and the values are for another.", "No state is clearly lower than this one, of those found from 12 collinear starts. The list's distances and energies, per Pu, are from rougher runs with fewer k-points, on one structure close to the final one. With the two compared states relaxed and with the full k-points, the best other state lies 0.2 meV per Pu lower. That is so slight that parallel spins are shown by convention. In the rougher runs, an opposed order at −0.2 meV per Pu has a gap in r²SCAN that is 0.08 eV wider than parallel spins'. The list leaves out further states, from +0.1 up.", "Parallel spins gain 256 meV per Pu on leaving the crystal's symmetry, under which the electrons share a degenerate level's orbitals equally. That comes from filling some of those orbitals rather than others, together with the distortion, and mostly from the filling if the atoms hardly move.", "Spin–orbit coupling, which the search of orders leaves out, splits an f shell's levels by itself, so the real crystal may gain nothing by distorting.", "A distortion to a lower symmetry strains the crystal by up to 0.4% and shifts atoms by up to 0.03 Å, which is averaged out in the structure that is given. Before that averaging, Pu has 6 O (2 at 2.05, 2 at 2.07 and 2 at 2.09 Å)."]}}